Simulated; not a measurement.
{"formula": "Y3PtGa3Sn2", "space_group": "P-62m", "property": "relaxed structure and formation energy", "method": {"name": "r²SCAN", "program": "dft", "known_error": "On alloys and other crystals with few anions or none in our tests, it missed measured formation enthalpies by 0.05 eV per atom and volumes by 1.5% on average. Its competing phases and elements may have used any of our builds. Put on one zero, their energies agreed within 0.13 meV per atom in nine of ten, but about one magnetic run in fifty ended in another state."}, "notes": ["A learned potential took the relaxation's first steps, and DFT finished it. No distortion of lower symmetry was looked for, except any that an order of spins or orbitals brings, so the crystal may be unstable against one.", "The values with spin–orbit coupling rest on a further run, with no atom moved. All the others leave it out.", "The hull is built from a list of measured and predicted phases of these elements, in the same method. Most of those were relaxed by a learned potential and then loosely by DFT, which in a few left the potential's cell as it was.", "In our tests the cohesive energies of 22 transition metals missed by 0.4 eV per atom on average, and a compound carries its elements' errors in proportion.", "The states at the Fermi level are averaged over about 0.1 eV.", "Our list of phases has no other structure of this formula, so none was compared.", "r²SCAN puts grey tin, the reference for Sn, about 0.1 eV per atom too far below white tin, the metal (against the real difference in Mehl et al., arXiv:2010.07168). So a metal's formation energy can be about 0.1 eV too high for each Sn atom, as our fit to measured intermetallics also finds, with a wide scatter. That changes its energy above the hull only where elemental Sn is a competing phase."], "values": {"formation_energy_eV_per_atom": -0.8, "energy_above_hull_meV_per_atom": 87, "cohesive_energy_eV_per_atom": 4.48, "band_gap_eV": 0.0, "states_at_fermi_level_per_eV_per_atom": 0.42, "unenhanced_sommerfeld_coefficient_mJ_per_K2_per_mol_of_atoms": 0.99, "density_g_per_cm3": 7.56, "volume_Å3_per_atom": 22.17, "magnetic_order": "none", "formation_energy_with_spin_orbit_eV_per_atom": -0.797, "band_gap_with_spin_orbit_eV": 0.0, "states_at_fermi_level_with_spin_orbit_per_eV_per_atom": 0.4, "dimensions_of_bonding": 3, "is_polar": false, "nearest_neighbours_Å": {"Pt–Ga": 2.71, "Y–Pt": 2.86, "Ga–Sn": 2.92}, "neighbours": {"Y": "1 Pt at 2.86 Å, 4 Sn at 3.12 Å and 6 Ga (4 at 3.29 and 2 at 3.55 Å)", "Pt": "6 Ga at 2.71 Å and 3 Y at 2.86 Å", "Ga": "2 Pt at 2.71 Å, 2 Ga at 2.82 Å, 2 Sn at 2.92 Å and 6 Y (4 at 3.29 and 2 at 3.55 Å)", "Sn": "3 Ga at 2.92 Å and 6 Y at 3.12 Å"}, "shortest_distances_of_other_pairs_Å": {"Y–Y": 3.9}, "lowest_mixture_of_other_formulas": [{"formula": "YGa2", "space_group": "P6/mmm", "share_of_atoms": 0.5, "formation_energy_eV_per_atom": -0.773, "structure_is_from": "the Materials Project"}, {"formula": "YPtSn", "space_group": "P-62m", "share_of_atoms": 0.333, "formation_energy_eV_per_atom": -1.183, "structure_is_by_analogy": true}, {"formula": "YSn2", "space_group": "Cmcm", "share_of_atoms": 0.167, "formation_energy_eV_per_atom": -0.639, "structure_is_from": "the Materials Project"}], "energy_above_that_mixture_meV_per_atom": 87}, "structure": {"cell": {"a": 7.3, "c": 4.323}, "sites": [["Y", "3f", 0.3914, 0, 0], ["Pt", "1a", 0, 0, 0], ["Ga", "3g", 0.7766, 0, 0.5], ["Sn", "2d", "1/3", "2/3", 0.5]], "relaxed_in": "r²SCAN", "before_relaxation": {"source": "a calculated one from the Alexandria database", "space_group": "P-62m", "cell": {"a": 7.348, "c": 4.338}, "sites": [["Y", "3f", 0.3918, 0, 0], ["Pt", "1a", 0, 0, 0], ["Ga", "3g", 0.7743, 0, 0.5], ["Sn", "2d", "1/3", "2/3", 0.5]]}}, "notes_on_the_results": {"notes": ["The formation energy is relative to hcp Y (ferromagnetic in r²SCAN, unlike the real metal; the moments lower that metal by about 40 meV per Y atom), fcc Pt, α-Ga and grey Sn.", "No lower state came from starting with parallel spins."]}, "run_times": {"relaxation_and_ground_state": ["The learned potential PET-MAD, first guess at the structure, which DFT may not use (9 atoms): 10 s on 4 vCPUs (AMD EPYC).", "r²SCAN single point, 5 runs (9 atoms): from 8 s (200 k-points, light settings) to 17 s (588 k-points) on 4 vCPUs (AMD EPYC), summing to 69 s.", "r²SCAN relaxation (9 atoms, 225 k-points, 5 steps): 18 s on 4 vCPUs (AMD EPYC).", "r²SCAN single point with band energies (9 atoms, 324 k-points, bands at 116 k-points): 12 s on 16 vCPUs (AMD EPYC).", "r²SCAN single point with density of states (9 atoms, 112 k-points, 896-point k-mesh for the density of states): 16 s on 4 vCPUs (AMD EPYC).", "r²SCAN+SOC single point with density of states (9 atoms, 112 k-points, 896-point k-mesh for the density of states): 70 s on 16 vCPUs (Intel Xeon).", "Together these used 29 vCPU-minutes."]}}